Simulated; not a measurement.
{"formula": "La2Ni4GeSi3", "space_group": "P-4m2", "property": "optical response and colour of a metal", "method": {"name": "r²SCAN", "program": "dft", "known_error": "In our tests on 21 metals, its reflectance near 633 nm missed the measured one by 4 percentage points in the median, but by 19 to 28 in copper, TiN and AuAl₂, and in an earlier test by 38 in VN."}, "notes": ["The spectrum is that of independent particles, without local fields or spin–orbit coupling. The free electrons' damping isn't calculated, but taken as 0.1 eV. The transitions between bands are smeared by 0.1 eV, and their lifetimes, which would smooth peaks and dips, are left out.", "A reflectance is a flat surface's at normal incidence, and the colour is that of its mirror reflection in daylight. They and ε are means over polarisations. The film is free-standing and has that mean ε, and the sunlight is AM1.5G. The sphere is far smaller than the wavelength, and a value for a range is a mean over photon energy.", "r²SCAN misplaces the f levels of La, so the transitions from or to them are unreliable.", "The lowest plasmon is taken as the first energy at which ε₁ rises through zero with an ε₂ under 2, or under 5 if that zero is sharp. The strongest peak of energy loss can lie far higher. Over 8 eV ε₁ often grazes zero, so the plasmon can be many eV wide, and another zero could have counted. Its energy hasn't been tested against measurement."], "values": {"unscreened_plasma_energy_of_free_electrons_eV": 4.33, "least_unscreened_plasma_energy_over_polarisations_eV": 2.97, "polarisation_of_plasmon_and_onset": "across c", "lowest_plasmon_eV": 15.28, "interband_onset_eV": null, "reflectance_percent": {"450 nm": 39, "550 nm": 45, "633 nm": 45, "650 nm": 46}, "permittivity_at_633_nm": {"ε1": 0.07, "ε2": 12}, "interband_ε2": {"0.5 eV": 64, "0.75 eV": 37, "1 eV": 27, "1.25 eV": 19, "1.5 eV": 13, "2 eV": 12, "3 eV": 11, "5 eV": 10}, "colour_CIELAB": {"L*": 73, "a*": -3, "b*": 5, "C*": 6}, "sunlight_absorbed_by_an_opaque_piece_percent": 44, "daylight_through_a_10_nm_film_percent": 34, "width_of_hyperbolic_range_eV": 0.0, "absorption_of_a_small_sphere_in_water_um2_per_um3": {"400 to 700 nm": 19, "700 to 1350 nm": 7.9}, "mean_interband_ε2_from_800_to_2500_nm": 29}, "structure": {"cell": {"a": 4.11, "c": 9.664}, "sites": [["La", "2g", 0, 0.5, 0.2497], ["Ni", "1a", 0, 0, 0], ["Ni", "1b", 0.5, 0.5, 0], ["Ni", "2g", 0, 0.5, 0.626], ["Ge", "1c", 0.5, 0.5, 0.5], ["Si", "1d", 0, 0, 0.5], ["Si", "2g", 0, 0.5, 0.8794]], "relaxed_in": "r²SCAN", "starting_structure": "a calculated one from the Alexandria database"}, "ground_state": {"method": "r²SCAN", "program": "dft", "energy_above_hull_meV_per_atom": 28, "magnetic_order": "none"}, "notes_on_the_results": {"notes": ["The free electrons' plasma energy is 4.33 eV (4.9 across c and 3.0 along c). The plasmon is given for light polarised across c, where the crystal conducts best. That polarisation's ε₁ first rises through zero at 1.98 eV, but with an ε₂ of 14 that is too damped to count as a plasmon. The lowest zero that is sharp, or has little loss, is the plasmon at 15.28 eV.", "Up to 8 eV, the mean ε₂ of the transitions between bands has a local peak of 12 at 4.6 eV. For light polarised across c, the ε₂ of the transitions between bands is already over 1 at 0.3 eV, the lowest energy that is looked at, so no onset is given. A clear window, in which it stays under 1 just above the plasmon, is looked for only where the plasmon lies under 5 eV.", "At 633 nm, by axis, ε is −0.17 + 14i across c and 0.54 + 8.0i along c. Depending on the polarisation, it reflects 49% across c and 37% along c, a contrast of 12 points.", "The absorption of a small sphere of it in water has no strong, clear peak between 0.5 and 5 eV, but rises to 48 μm² per μm³ by 5 eV. The sphere's plasmon needs ε₁ near −3.5 and a small ε₂.", "From 2.20 eV to 2.65 eV, ε₁ is negative for one polarisation and positive for another, and that is the widest of several such stretches. But to count as hyperbolic it has to be larger in size than ε₂ in both, and no such range is 0.05 eV wide. Within that stretch it comes nearest at 2.40 eV, where ε is −2.2 + 13i across c and 4.5 + 9.4i along c."]}, "run_times": {"this_property": ["r²SCAN single point with independent-particle optics (10 atoms, 384 k-points, 192-point k-mesh for the optics, 157 bands, k·p interpolation between the k-points): 1.7 min on 4 vCPUs (AMD EPYC)."]}}